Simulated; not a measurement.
{"formula": "BaSO4", "space_group": "Pnma", "property": "point defect", "of": {"defect": "K on Ba's site"}, "method": {"name": "DD-RSH-CAM supercell at one k-point, with the atoms held where r²SCAN left them after a search in PBEsol, and corrected for its size", "program": "VASP 6.6.1, with our DFT code for the band gap and the permittivities, and pydefect 0.10.1 for the correction", "known_error": "Four deep acceptors' levels were 0.4 to 1.2 eV deeper than measured."}, "notes": ["Charges from +1 to −1 were calculated, in a supercell of 96 atoms whose images lie 11.4 Å apart. There, at one mean-value k-point, away from Γ, VASP relaxed eight defect structures with PBEsol, and then, with r²SCAN, the best at each charge that the defect held. A relaxation stops, often at its first step in the second functional, once it is predicted to gain under 4 meV more in the first or 8 meV in the second, and that gain is counted. One that runs out of steps may have up to 50 meV left. The size correction (after Kumagai and Oba) uses a static permittivity of 8.5 to 16.0 by axis.", "Only the nearest neighbours are listed, so longer bonds may be left out.", "In our tests on nine oxides of Zn, Cd or main-group metals, DD-RSH-CAM's gap was always wider than the measured one, by 0.7 eV on average. So this gap may be too wide, and levels may lie nearer one edge or both than is given.", "The remaining notes are on the crystal's structure and ground state.", "The gap in r²SCAN is typically 20 to 30% too narrow, by our tests."], "caution": "Some of these results are doubtful; see the notes after them.", "structure": {"cell": {"a": 8.905, "b": 5.454, "c": 7.177}, "sites": [["Ba", "4c", 0.1845, 0.25, 0.1578], ["S", "4c", 0.0635, 0.25, 0.6906], ["O", "4c", 0.1851, 0.25, 0.5502], ["O", "4c", 0.4135, 0.25, 0.8941], ["O", "8d", 0.0807, 0.0291, 0.8115]], "relaxed_in": "r²SCAN", "starting_structure": "a measured one from the Crystallography Open Database"}, "values": {"host_band_gap_eV": 10.66, "stable_charges": [0, -1], "further_charges_may_be_stable": true, "transition_levels": [{"charges": "0/-1", "above_valence_band_eV": 2.19, "below_conduction_band_eV": 8.47}]}, "ground_state": {"method": "r²SCAN", "program": "our DFT code", "energy_above_hull_meV_per_atom": 0, "magnetic_order": "none"}, "notes_on_the_results": {"notes": ["VASP then ran DD-RSH-CAM on three of the defect's structures and on the perfect cell, with the atoms held. Those are the states that were stable in r²SCAN or might become so, and the hybrid hasn't tested any other charge. The valence-band top is the perfect cell's highest level, moved by r²SCAN's step from its k-point to the true top, and the gap of 10.7 eV is DD-RSH-CAM's by our DFT code. DD-RSH-CAM's share of exact exchange falls from 100% at short range to 37% at long range, which is the inverse of the crystal's electronic permittivity, and is half way between at 0.3 Å.", "As the Fermi level rises through the gap, the defect's charge goes from 0 to −1. (0/−1) lies 2.19 eV above the valence-band top and 8.47 eV below the conduction-band bottom. No positive state was found to be stable in the gap (but no starting structure put a second hole into the first one's distortion).", "Counting from the valence-band top, the study from r²SCAN's energies, in HSE06's gap of 8.1 eV, has (0/−1) at 1.54 eV. That puts (0/−1) 6.58 eV below HSE06's conduction-band bottom. That study's energy at a charge of 0 isn't plain r²SCAN's, whose self-interaction tends to spread a carrier. The trapped hole's energy is taken from its orbital, as calculated in the same structure without that carrier.", "At a charge of −1, it has 12 O at 2.83 to 3.39 Å, where Ba had 12 O at 2.78 to 3.33 Å. At a charge of 0, with one unpaired electron and 90% of the atoms' spin on two O, it has 11 O at 2.74 to 3.26 Å, where Ba had 12 O at 2.78 to 3.33 Å (of which 1 O is now 3.55 Å away).", "At a charge of 0, DD-RSH-CAM leaves a force of 2.2 eV/Å, net of any in the perfect cell, on an atom, so that state might gain up to some tenths of an eV by relaxing. With self-interaction taken out, the study in r²SCAN traps a hole 1.54 eV from the valence-band top, at a charge of 0. Methods can differ by half an eV or more on such a carrier, even on one structure.", "The remaining notes are on the crystal's structure and ground state.", "Learned potentials relaxed some other structures of this formula and put them higher, and DFT didn't calculate them, so one may still be lower."]}, "run_times": {"this_property": ["Our DFT code, r²SCAN DFPT permittivity and Born charges with their ground state (24 atoms, 36 k-points, further k-points of its own for the field's response): 17 s on 16 vCPUs (AMD EPYC).", "Our DFT code, RPA@r²SCAN dielectric matrix at one q-point with its ground state (24 atoms, 2 k-points, 1,454 empty bands, 150 eV screening cutoff): 45 s on 16 vCPUs (AMD EPYC).", "Our DFT code, DD-RSH-CAM single point (24 atoms, 16 k-points): 72 s on 16 vCPUs (AMD EPYC).", "Our DFT code, DD-RSH-CAM's screened stand-in single point with band energies (24 atoms, 16 k-points, bands at 2 k-points): 86 s on 16 vCPUs (AMD EPYC).", "Our DFT code, r²SCAN single point (24 atoms, 36 k-points): 12 s on 4 vCPUs (AMD EPYC).", "Our DFT code, HSE06 single point with band energies (24 atoms, 16 k-points, bands at 2 k-points): 74 s on 16 vCPUs (AMD EPYC).", "Our DFT code, r²SCAN single point with band energies (24 atoms, 64 k-points, bands at 4 k-points): 21 s on 4 vCPUs (AMD EPYC).", "Our DFT code, r²SCAN DFPT Γ-point phonons, permittivity and Born charges with their ground state (24 atoms, 36 k-points, further k-points of its own for the field's response): 50 s on 16 vCPUs (AMD EPYC).", "pydefect, finite-size charge corrections, 17 runs: 2 to 3 s each on 4 vCPUs, summing to 36 s.", "Its runs, timed or not, include those on the perfect crystal, and the semilocal search for the defect's structures."]}}